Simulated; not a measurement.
{"material": "amorphous Si₃N₄", "defect": "S in place of Si", "method": "These results are calculated by density functional theory, in the hybrid HSE06 unless a key names another functional. The film is modelled by 6 periodic cells, with no surface, which were chosen from 32 for a low energy, a wide gap and few dangling bonds. First learned NEP potentials quenched them from the melt at about 20 K/ps and a chosen density, with springs against gas molecules, and the learned PET-MAD-S 1.6 annealed those. r²SCAN then aged each by keeping whichever of over 100 local disturbances lowered it, and r²SCAN+rVV10 relaxed it to zero stress. Plain r²SCAN then relaxed its atoms once more. Each site is a random Si atom of a cell. The film only relaxes about the defect, and isn't melted or annealed with it, so an impurity that was there during growth may be bonded otherwise. Our plane-wave PAW DFT code relaxed each charge at fixed volume and spin, first in r²SCAN (500 eV) from distorted starts and from the neighbouring charges' structures, and then in HSE06 (450 eV) from the best of those, at Γ. Spin–orbit coupling and zero-point motion are left out. Charged cells have Kumagai and Oba's correction, and vertical levels that of Gake et al., both in our own code, with the film's dielectric constants from perturbation theory in r²SCAN, at Γ in one to three of its cells.", "known_error": "In our tests, mostly on vacancies, H and main-group guests in oxides and nitrides, a site's thermodynamic level in HSE06 moved by 0.05 eV in VASP at the same structures (root mean square), by 0.2 in a cell four times as large, and by 0.2 with 60% more starts, which moved a mean of six sites by 0.1. Most hardly moved, and a few by 1 eV or more. Those starts moved HSE06's vertical levels by 0.4 eV, and formation energies in both HSE06 and r²SCAN by 0.2, apart from two sites in Si₃N₄. Where we compared them, HSE06's gaps of such cells lay from about 1.5 eV under measured ones (SiO₂ and AlN) to about 1 over (Nb₂O₅), so whether a level near an edge is in a real film's gap isn't settled.", "check_against_measurements": "We found no measured level of an identified defect in an amorphous nitride. In HSE06, eleven vertical levels in amorphous oxides were 0.9 eV from measured absorption, photoemission and detrapping energies (root mean square), which misses our bar of 0.6, though an absorption also has the attraction that these leave out. The error in a change was 1.2 eV, against 2.1 for predicting none. HSE06's thermodynamic levels in two silicate glasses failed against redox potentials in melts: under 80% of pairs were in order, and changes were worse than predicting none. A melt compensates each charge and these cells don't, and the errors follow the defect's charge, by about 1 eV for each unit.", "definitions": "A level is the Fermi level at which two relaxed charges are equal in energy, whatever barrier lies between them. A vertical level keeps the atoms of its first charge, and has no attraction between electron and hole. Each method's edges are its own highest filled and lowest empty levels of the same cell with nothing added. They can be tail states, and they and the film's own traps can lie on the miscoordinated atoms that a fast quench leaves. U is the level at which a charge gains an electron less that at which it loses one. It is given only at sites where every carrier is on or beside the defect, and the spin on the S changes in both steps with no bond between anions made or broken, so its mean needn't be the difference of the mean levels. A carrier counts as spread if under about half of it lies in a sphere of 15 atoms' volume. So small a cell can't hold a shallow, hydrogen-like state. A state with no unpaired electron is spin-restricted. Each method has its own state of each charge, which is the lowest that it found, except that one with a spread carrier has to be 0.7 eV lower to count, and one with a carrier trapped elsewhere 0.5 eV. Charges that weren't tried can be lower, as the film itself can trap further carriers. A bond is any contact within 0.45 Å of the covalent radii's sum that no third atom bridges at over 80°. Formation energies have the Fermi level at the method's own valence edge, and exchange atoms with orthorhombic S₈ and Si. They leave out what the glass itself gained, where undoing the defect shows a gain. If the S held all the change, its formal valence would be the charge plus 4. An atom's spin or share is that in its Voronoi cell.", "charges_tried": ["+2", "+1", "0", "−1"], "site": "2 of 6", "place_angstrom": [10.22, 1.64, 6.21], "bonds_of_the_Si_that_was_there_in_r2scan": "N at 1.66, N at 1.73, N at 1.76, N at 1.78 Å", "the_host_cells_atoms_by_number_of_bonds_in_r2scan": {"N": {"2": 1, "3": 60, "4": 3}, "Si": {"4": 46, "5": 2}}, "structure_before_relaxing_made_from_the_r2scan_host": {"lattice_angstrom": [[10.619, -0.158, -0.106], [-0.158, 10.69, -0.141], [-0.106, -0.141, 10.479]], "positions_angstrom": {"N1": [0.55, 4.46, 7.62], "N2": [4.6, 6.64, 1.6], "N3": [0.06, 0.04, 9.48], "N4": [8.17, 7.61, 5.54], "N5": [5.01, 1.41, 7.91], "N6": [9.99, 6.92, 7.73], "N7": [3.79, 0.19, 2.84], "N8": [1.54, 6.43, 2.78], "N9": [5.34, 2.45, 2.53], "N10": [9.63, 4.79, 9.61], "N11": [8.57, 9.39, 0.23], "N12": [2.85, 2.61, 3.83], "N13": [8.96, 4.4, 1.33], "N14": [6.06, 8.9, 1.23], "N15": [9.39, 5.34, 3.94], "N16": [0.97, 1.73, 7.36], "N17": [8.9, 1.53, 7.37], "N18": [7.3, 2.91, 9.3], "N19": [1.65, 4.62, 5.12], "N20": [2.07, 8.1, 8.61], "N21": [0.48, 9.07, 1.73], "N22": [0.34, 3.34, 2.8], "N23": [2.88, 5.61, 7.9], "N24": [4.03, 3.67, 6.18], "N25": [1.42, 6.94, 6.08], "N26": [4.28, 9.87, 5.14], "N27": [3.47, 9.45, 0.34], "N28": [5.15, 1.53, 4.97], "N29": [1.36, 10.52, 4.1], "N30": [-0.05, 8.21, 4.43], "N31": [8.09, 2.64, 3.16], "N32": [10.11, 2.69, 4.92], "N33": [9.4, 1.93, 0.3], "N34": [3.03, 3.09, 8.62], "N35": [6.72, 2.96, 6.47], "N36": [8.3, 8.12, 2.8], "N37": [1.63, 1.11, 1.49], "N38": [6.93, 7.29, 7.66], "N39": [3.98, 5.3, 3.74], "N40": [2.85, 8.22, 4.15], "N41": [4.43, 7.19, 9.51], "N42": [4.89, 9.41, 8.45], "N43": [5.58, 4.73, 8.1], "N44": [5.77, 7.71, 4.06], "N45": [2.2, 6.57, 0.4], "N46": [4.1, 1.62, 0.25], "N47": [9.72, 0.06, 5.54], "N48": [6.36, 5.55, 5.37], "N49": [7.35, 0.08, 9.34], "N50": [6.81, -0.2, 6.52], "N51": [6.74, 5.3, 2.7], "N52": [0.83, 9.57, 6.78], "N53": [9.88, 0.44, 2.74], "N54": [7.0, 0.95, 1.13], "N55": [2.98, 3.95, 1.55], "N56": [4.83, 7.48, 6.45], "N57": [7.17, 5.92, -0.07], "N58": [9.87, 6.99, 0.83], "N59": [8.34, 4.55, 7.32], "N60": [5.41, 4.22, 0.36], "N61": [8.78, 9.35, 7.65], "N62": [2.68, 0.18, 8.81], "N63": [6.59, 10.54, 3.47], "N64": [0.72, 2.88, 10.04], "Si65": [0.19, 9.79, 5.16], "Si66": [4.62, 8.1, 0.63], "Si67": [0.58, 10.62, 2.52], "Si68": [3.36, 0.32, 1.18], "Si69": [1.91, 2.86, 2.38], "Si70": [5.16, 2.37, 6.41], "Si71": [6.01, 0.01, 8.06], "Si72": [3.22, 4.07, 4.69], "Si73": [8.54, 7.73, 7.23], "Si74": [5.89, 0.03, 5.09], "Si75": [6.84, 1.52, 2.72], "Si76": [4.31, 8.19, 5.04], "Si77": [7.69, 1.59, 10.31], "Si78": [8.51, -0.06, 6.72], "Si79": [5.98, 5.63, 1.19], "Si80": [5.6, 5.83, 3.87], "Si81": [3.21, 9.35, 9.07], "Si82": [0.13, 4.29, 4.31], "Si83": [1.45, 7.29, 4.33], "Si84": [6.7, 8.83, 2.92], "Si85": [3.69, 1.57, 9.02], "Si86": [9.71, 1.98, 3.33], "Si87": [8.93, 9.93, 9.21], "Si88": [9.95, 3.58, 0.15], "Si89": [8.23, 4.39, 2.87], "Si90": [1.65, 5.39, 6.66], "Si91": [4.47, 3.08, 1.15], "Si92": [3.94, 4.32, 7.79], "Si93": [1.3, 3.11, 8.44], "Si94": [6.99, 10.07, 0.37], "Si95": [4.25, 1.71, 3.57], "Si96": [9.39, 8.5, 1.46], "Si97": [3.05, 5.73, 2.02], "Si98": [9.09, 7.19, 4.14], "Si99": [6.51, 7.19, 5.89], "Si100": [0.37, 1.46, 0.15], "Si101": [1.14, 0.17, 8.07], "Si102": [8.85, 5.76, 0.32], "Si103": [7.93, 2.86, 7.65], "Si104": [2.77, 6.66, 9.3], "Si105": [0.94, 7.31, 1.36], "Si106": [5.31, 7.75, 8.09], "Si107": [6.71, 4.64, 6.7], "Si108": [2.96, 9.94, 4.0], "Si109": [6.38, 4.36, 9.57], "Si110": [0.9, 7.96, 7.35], "Si111": [9.78, 5.19, 8.0], "S112": [10.22, 1.64, 6.21]}}, "gap_in_hse06_ev": 4.48, "gap_in_r2scan_ev": 3.59, "levels": [{"charges": "+2/+1", "above_valence_edge_in_hse06_ev": 1.44, "below_conduction_edge_in_hse06_ev": 3.04, "above_valence_edge_in_r2scan_ev": 0.54}, {"charges": "+1/0", "above_valence_edge_in_hse06_ev": 0.69, "below_conduction_edge_in_hse06_ev": 3.79, "above_valence_edge_in_r2scan_ev": 0.16}, {"charges": "0/−1", "above_valence_edge_in_hse06_ev": 2.88, "below_conduction_edge_in_hse06_ev": 1.6, "above_valence_edge_in_r2scan_ev": 2.1}, {"charges": "+2/0", "above_valence_edge_in_hse06_ev": 1.06, "below_conduction_edge_in_hse06_ev": 3.42, "above_valence_edge_in_r2scan_ev": 0.35}], "vertical_levels": [{"from_charge": "+1", "to_charge": "0", "above_valence_edge_in_hse06_ev": 1.71, "below_conduction_edge_in_hse06_ev": 2.77}, {"from_charge": "−1", "to_charge": "0", "above_valence_edge_in_hse06_ev": 0.66, "below_conduction_edge_in_hse06_ev": 3.82}], "u_by_charge_in_hse06_ev": {"+1": -0.75, "0": 2.19}, "states_in_hse06": [{"charge": "+2", "unpaired_electrons": 0, "lowest_of_the_charges_tried_at_fermi_levels": "below 1.06 eV", "formation_energy_in_r2scan_ev": 4.55, "correction_included_in_hse06_ev": 0.88, "bonds_of_the_added_S": "N at 1.45, N at 1.63, N at 1.64, N at 1.66 Å", "other_minima": [{"uncorrected_energy_over_this_in_hse06_ev": 1.24, "unpaired_electrons": 2, "carriers": "some trapped elsewhere in the film"}], "unpaired_electrons_tried_in_either_method": [0, 2], "starts": {"HSE06": 2, "r²SCAN": 19}, "largest_force_ev_per_angstrom": 0.023, "relaxed_positions_of_atoms_that_moved_over_0.15_angstrom": {"N18": [7.45, 2.91, 9.35], "N22": [0.29, 3.17, 2.95], "N32": [10.06, 2.84, 5.37], "N33": [9.47, 1.93, 0.62], "N47": [9.79, 0.2, 5.6], "N53": [9.84, 0.25, 2.68], "N64": [0.58, 2.84, 9.93], "Si86": [9.57, 1.86, 2.52]}}, {"charge": "+1", "unpaired_electrons": 1, "carriers": "on or beside the defect", "formation_energy_in_r2scan_ev": 5.09, "correction_included_in_hse06_ev": 0.21, "bonds_of_the_added_S": "N at 1.51, N at 1.62, N at 1.67 Å", "atoms_with_most_spin": [{"atom": "N32", "spin": 0.46, "from_the_added_atom_angstrom": 1.5, "bonds": "S at 1.51, Si at 1.77 Å"}, {"atom": "S112", "spin": 0.2}], "unpaired_electrons_tried_in_either_method": [1], "starts": {"HSE06": 1, "r²SCAN": 25}, "largest_force_ev_per_angstrom": 0.015, "relaxed_positions_of_atoms_that_moved_over_0.15_angstrom": {"N1": [0.61, 4.54, 7.76], "N8": [1.4, 6.32, 2.91], "N10": [9.75, 4.7, 9.82], "N13": [8.77, 4.23, 1.42], "N16": [0.96, 1.87, 7.45], "N17": [9.0, 1.55, 7.19], "N22": [0.51, 3.73, 2.34], "N31": [8.09, 2.41, 3.49], "N32": [10.47, 2.04, 4.96], "N47": [9.35, -0.17, 5.14], "N52": [0.69, 9.63, 6.73], "N53": [9.86, 0.3, 2.61], "N55": [3.14, 3.94, 1.47], "N58": [9.84, 6.9, 0.97], "N60": [5.55, 4.14, 0.38], "N64": [0.88, 2.84, 10.18], "Si65": [0.07, 9.79, 5.07], "Si69": [1.99, 2.9, 2.22], "Si82": [0.45, 4.94, 3.59], "Si86": [9.34, 1.18, 3.9], "Si88": [10.17, 3.55, 0.57], "Si89": [8.23, 4.23, 3.01], "Si93": [1.39, 3.23, 8.63], "Si97": [3.19, 5.68, 1.97], "Si102": [8.84, 5.64, 0.44], "Si111": [9.8, 5.2, 8.21], "S112": [10.33, 2.25, 6.45]}}, {"charge": "0", "unpaired_electrons": 0, "carriers": "on or beside the defect", "lowest_of_the_charges_tried_at_fermi_levels": "above 1.06 eV and below 2.88 eV", "formation_energy_in_r2scan_ev": 5.25, "bonds_of_the_added_S": "N at 1.63, N at 1.65, N at 1.68 Å", "unpaired_electrons_tried_in_either_method": [0, 2], "starts": {"HSE06": 1, "r²SCAN": 40}, "largest_force_ev_per_angstrom": 0.017, "relaxed_positions_of_atoms_that_moved_over_0.15_angstrom": {"N1": [0.66, 4.65, 7.9], "N10": [9.7, 4.68, 9.88], "N13": [8.73, 4.22, 1.47], "N15": [9.34, 5.17, 3.99], "N16": [0.93, 1.91, 7.38], "N17": [8.99, 1.6, 7.13], "N22": [0.45, 3.61, 2.47], "N31": [8.02, 2.36, 3.46], "N32": [10.29, 2.41, 4.82], "N47": [9.42, -0.09, 5.15], "N51": [6.67, 5.17, 2.8], "N52": [0.69, 9.63, 6.69], "N53": [9.84, 0.28, 2.6], "N58": [9.84, 6.88, 1.01], "N59": [8.38, 4.6, 7.49], "N64": [0.86, 2.85, 10.2], "Si65": [0.06, 9.76, 5.03], "Si78": [8.53, -0.04, 6.57], "Si82": [0.13, 4.19, 4.13], "Si86": [9.35, 1.21, 3.88], "Si88": [10.13, 3.54, 0.63], "Si89": [8.14, 4.19, 3.04], "Si93": [1.38, 3.26, 8.65], "Si102": [8.81, 5.63, 0.5], "Si111": [9.81, 5.24, 8.28], "S112": [10.29, 2.42, 6.45]}}, {"charge": "−1", "unpaired_electrons": 1, "carriers": "on or beside the defect", "lowest_of_the_charges_tried_at_fermi_levels": "above 2.88 eV", "formation_energy_in_r2scan_ev": 7.35, "correction_included_in_hse06_ev": 0.12, "bonds_of_the_added_S": "N at 1.64, N at 1.70 Å", "atoms_with_most_spin": [{"atom": "S112", "spin": 0.46}, {"atom": "N17", "spin": 0.28, "from_the_added_atom_angstrom": 2.3, "bonds": "Si at 1.66, Si at 1.69 Å"}], "unpaired_electrons_tried_in_either_method": [1], "starts": {"HSE06": 1, "r²SCAN": 27}, "largest_force_ev_per_angstrom": 0.01, "relaxed_positions_of_atoms_that_moved_over_0.15_angstrom": {"N1": [0.67, 4.65, 7.87], "N10": [9.73, 4.7, 9.88], "N13": [8.75, 4.23, 1.46], "N16": [0.97, 1.93, 7.34], "N17": [8.82, 1.38, 7.62], "N22": [0.49, 3.68, 2.38], "N23": [2.96, 5.69, 7.8], "N31": [8.04, 2.39, 3.48], "N32": [10.46, 2.46, 4.65], "N47": [9.42, 0.0, 5.21], "N51": [6.7, 5.19, 2.8], "N52": [0.69, 9.65, 6.7], "N53": [9.84, 0.26, 2.63], "N58": [9.85, 6.9, 1.0], "N59": [8.39, 4.55, 7.52], "N64": [0.87, 2.84, 10.15], "Si65": [0.05, 9.81, 5.05], "Si69": [1.98, 2.91, 2.24], "Si82": [0.19, 4.25, 4.03], "Si86": [9.39, 1.25, 3.89], "Si88": [10.15, 3.55, 0.61], "Si89": [8.16, 4.21, 3.03], "Si93": [1.38, 3.24, 8.6], "Si101": [1.07, 0.27, 7.97], "Si102": [8.82, 5.64, 0.5], "Si111": [9.82, 5.22, 8.27], "S112": [10.37, 2.48, 6.28]}}]}